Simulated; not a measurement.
{"formula": "Tl3TaS4", "space_group": "I-43m", "property": "phonon spectrum", "method": {"name": "harmonic phonons by finite displacements in r²SCAN+rVV10", "program": "Our DFT code for the forces and phonopy 4.13 for the interpolation, with our own scripts for the force constants and sums", "known_error": "In our tests of r²SCAN, 11 of 136 crystals with a measured structure had an imaginary mode, and in 7 crystals whose lowest mode was at 20i to 73i cm⁻¹, VASP's lay within 9 cm⁻¹ of it."}, "notes": ["The force constants are from frozen waves at 8 distinct wavevectors, on a superlattice that is at least 26 Å across.", "The LO–TO splitting is from Born charges and ε∞ found by perturbation theory in our DFT code with r²SCAN.", "The zone's boundary is listed only where a wave doubles the cell.", "The dispersion's lines are in the reciprocal axes of the conventional cell, and run from Γ up to the wave that doubles the primitive cell. A point with * is interpolated, which is least sure for the lowest branches, and can make a real mode imaginary. At ζ = 0 the longitudinal modes have their shift for that direction.", "A negative frequency is an imaginary one.", "The vibrations are calculated without spin–orbit coupling, which can shift them with such heavy atoms.", "The remaining notes are on the crystal's structure and ground state.", "The gap in r²SCAN+rVV10 is typically 20 to 30% too narrow, by our tests.", "With spin–orbit coupling a gap in r²SCAN+rVV10 is usually too narrow, so it needn't be nearer the real one than the gap without."], "caution": "Some of these results are doubtful; see the notes after them.", "structure": {"cell": {"a": 7.652}, "sites": [["Tl", "6b", 0, 0.5, 0.5], ["Ta", "2a", 0, 0, 0], ["S", "8c", 0.1718, 0.1718, 0.1718]], "relaxed_in": "r²SCAN+rVV10", "starting_structure": "a measured one from the Crystallography Open Database"}, "values": {"has_imaginary_modes": true, "most_imaginary_frequency_cm-1": -7, "most_imaginary_at": "H", "highest_frequency_cm-1": 429, "optical_frequencies_at_gamma_cm-1": [29, 29, 29, 34, 34, 34, 69, 69, 69, 124, 124, 124, 162, 162, 162, 165, 165, 400, 400, 400, 428], "frequencies_at_zone_boundary_cm-1": {"H": [-7, -7, -7, 29, 29, 29, 51, 51, 51, 79, 79, 79, 131, 131, 131, 165, 165, 165, 185, 185, 399, 399, 399, 429], "N": [11, 22, 22, 30, 33, 41, 42, 43, 66, 67, 77, 80, 129, 133, 133, 157, 158, 166, 168, 172, 398, 400, 409, 429]}, "dispersion_cm-1": {"(ζ, 0, 0)": {"ζ = 0": [0, 0, 0, 29, 29, 29, 34, 34, 34, 69, 69, 98, 124, 124, 124, 162, 162, 165, 165, 176, 400, 400, 419, 428], "ζ = 1/4*": [5, 5, 25, 25, 26, 32, 39, 39, 39, 70, 70, 93, 126, 127, 127, 161, 161, 163, 167, 175, 400, 400, 415, 428], "ζ = 1/2": [-3, -3, 25, 25, 25, 35, 45, 45, 57, 74, 74, 79, 128, 131, 131, 161, 161, 165, 174, 176, 399, 399, 409, 429], "ζ = 3/4*": [-6, -6, 13, 28, 28, 36, 49, 49, 54, 77, 77, 77, 130, 131, 131, 163, 163, 166, 181, 182, 399, 399, 402, 429], "ζ = 1": [-7, -7, -7, 29, 29, 29, 51, 51, 51, 79, 79, 79, 131, 131, 131, 165, 165, 165, 185, 185, 399, 399, 399, 429]}, "(ζ, ζ, 0)": {"ζ = 0": [0, 0, 0, 29, 29, 29, 34, 34, 34, 69, 69, 98, 124, 124, 124, 162, 162, 165, 165, 176, 400, 400, 419, 428], "ζ = 1/8*": [5, 13, 16, 26, 27, 33, 33, 37, 38, 68, 70, 97, 125, 126, 126, 160, 161, 165, 166, 175, 399, 400, 417, 428], "ζ = 1/4": [10, 20, 20, 28, 30, 32, 40, 42, 46, 67, 71, 93, 127, 129, 129, 158, 160, 167, 168, 173, 399, 400, 414, 429], "ζ = 3/8*": [12, 21, 21, 31, 32, 37, 42, 44, 60, 67, 73, 87, 129, 132, 132, 157, 158, 167, 169, 172, 398, 400, 411, 429], "ζ = 1/2": [11, 22, 22, 30, 33, 41, 42, 43, 66, 67, 77, 80, 129, 133, 133, 157, 158, 166, 168, 172, 398, 400, 409, 429]}, "(ζ, ζ, ζ)": {"ζ = 0": [0, 0, 0, 29, 29, 29, 34, 34, 34, 69, 69, 98, 124, 124, 124, 162, 162, 165, 165, 176, 400, 400, 419, 428], "ζ = 1/4*": [18, 18, 28, 30, 30, 31, 43, 43, 50, 69, 69, 92, 129, 131, 131, 158, 158, 167, 167, 170, 399, 399, 412, 429], "ζ = 1/2": [22, 22, 22, 38, 38, 38, 42, 42, 74, 74, 74, 76, 134, 134, 134, 157, 157, 165, 165, 165, 403, 403, 403, 429], "ζ = 3/4*": [9, 17, 17, 33, 33, 38, 46, 46, 57, 76, 76, 77, 131, 131, 133, 161, 161, 164, 175, 175, 398, 403, 403, 429], "ζ = 1": [-7, -7, -7, 29, 29, 29, 51, 51, 51, 79, 79, 79, 131, 131, 131, 165, 165, 165, 185, 185, 399, 399, 399, 429]}}, "density_of_states": {"bin_width_cm-1": 25, "percent_of_modes": [11, 22, 10, 6, 0, 12, 19, 2, 0, 0, 0, 0, 0, 0, 0, 6, 6, 4], "percent_imaginary": 0.4}, "mean_frequency_cm-1": null, "zero_point_energy_meV_per_atom": null, "vibrational_entropy_J_per_K_mol_atoms": null, "isochoric_heat_capacity_J_per_K_mol_atoms": null}, "ground_state": {"method": "r²SCAN+rVV10", "program": "our DFT code", "energy_above_hull_meV_per_atom": 0, "magnetic_order": "none"}, "notes_on_the_results": {"notes": ["There are imaginary modes at 2 of the 8 wavevectors that were calculated. The lowest calculated mode is 7i cm⁻¹ at H. It has 95% of its kinetic energy on Tl. Tl moves furthest. So the crystal would probably distort at 0 K, unless zero-point motion prevents it. Heat can make such a structure stable, which harmonic phonons can't show.", "The optical frequencies at Γ are without the shift of the longitudinal modes, which takes none above the highest.", "The sums over the modes don't count as values, since they need every mode to be real. With every imaginary mode, which is 0.4% of all, taken as a real one of the same size, the sums over the zone give a mean frequency of 141 cm⁻¹, a zero-point energy of 26.2 meV per atom, and at 298 K an entropy of 47.4 and a heat capacity of 23.4 J/(K·mol of atoms). The lowest gap in the spectrum runs from 98 to 124 cm⁻¹."]}, "run_times": {"this_property": ["Our DFT code, r²SCAN+rVV10 single point, 5 runs (8 atoms, 4×4×4 k-mesh): 9 to 15 s each on 4 vCPUs (AMD EPYC), summing to 67 s.", "Our DFT code, r²SCAN+rVV10 single point, 45 runs: from 8 s (16 atoms, 32 k-points) to 19 s (32 atoms, 16 k-points) on 16 vCPUs (AMD EPYC), summing to 12 min.", "Our DFT code, r²SCAN DFPT permittivity and Born charges with their ground state (8 atoms, 4×4×4 k-mesh, further k-points of its own for the field's response): 15 s on 4 vCPUs (AMD EPYC).", "phonopy, phonon spectrum and thermal properties from given force constants (8 atoms): 2 s on 4 vCPUs (AMD EPYC).", "phonopy, phonon density of states from given force constants (8 atoms): 2 s on 4 vCPUs (AMD EPYC).", "phonopy, phonon dispersion from given force constants (8 atoms): 2 s on 4 vCPUs (AMD EPYC).", "Together these used 3.2 vCPU-hours."]}}